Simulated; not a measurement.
{"formula": "CaCdUF8", "space_group": "I-4m2", "property": "orbital make-up of the electronic states", "method": {"name": "r²SCAN+U (U = 1 eV on uranium), with Löwdin's projections of the states", "program": "dft", "known_error": "We haven't tested it with a U on an f shell, and without a U another choice of orbitals often changes a share by 10 to 60% of itself, and typically moves a centre by 0.1 eV, or by 0.3 for an early metal's d and 0.7 for a metal's p."}, "notes": ["The DFT code projects the states on free atoms' orbitals, made orthogonal by Löwdin's method, and our own script averages over energy, so counts and shares are approximate.", "A shell's centre is the mean energy of the middle 80% of its filled states, over all its element's atoms, and its marks are the means around their 10% and 90% points. Its count includes its share of the bonds, so a formally empty shell has one too.", "What a shell has below the lowest energy that is counted, as in the 2s bands of N, O and F, is left out, so its count can be short.", "In our tests against measurement (in arXiv:1505.05245 and arXiv:2007.11150), r²SCAN put the d states of Zn and Cd 1.6 to 3.2 eV too high.", "Energies are from the valence-band top, and states are counted down to −12 eV, or −17 for Cd 4d. A shell may have gaps between its marks, so its centre is a mean and needn't be a level. Weight in a distant band can pull a mark far out, and the centre too.", "The U lowers the filled states of the shell that it acts on and raises the empty ones, so these figures depend on its size.", "In reality the 5f states of U are much changed by spin–orbit coupling and by correlation, which are left out, so their figures are only a rough guide.", "The shares of the highest filled and the lowest empty state are means over any states that are degenerate with them. Those within 0.3 eV can differ, since a flatter band nearby can outweigh that state.", "The rest of the states lies in shells that aren't named, such as most elements' outer s, or in no orbital, as between the atoms. Most metals' empty p shells aren't projected on, so their neighbours' counts and shares take in part of that weight.", "The empty d shell of Ca is projected on for the shares, and not for the counts.", "The d shells of Ca and U are wide enough to take in part of the neighbours' states, so their weight in the filled states can be too high.", "The remaining notes are on the crystal's structure and ground state.", "The ground state's moments on uranium are the spins alone, without the orbital moments that spin–orbit coupling brings. The real moments on uranium, and their order, may be quite different, or they may vanish.", "In our tests on UO₂, CeO₂ and CeF₃, the gap in r²SCAN+U was about 1 to 3 eV too narrow (against the measured gaps in Chen and Kaltsoyannis, J. Phys. Chem. C 126, 11426, 2022; Lukens et al., Chemical Science, 2023; and Itoh et al., Journal of Luminescence, 2009).", "r²SCAN+U can choose the wrong magnetic order, or give one to a crystal that really has none."], "caution": "The crystal's structure or ground state is in some doubt; see the notes after the results.", "structure": {"cell": {"a": 5.463, "c": 10.994}, "sites": [["Ca", "2a", 0, 0, 0], ["Cd", "2c", 0, 0.5, 0.25], ["U", "2d", 0, 0.5, 0.75], ["F", "16j", 0.2347, 0.2425, 0.8663]], "relaxed_in": "r²SCAN+U (U = 1 eV on uranium)", "starting_structure": "a calculated one, made by putting other elements into a structure from the Materials Project or the Crystallography Open Database and relaxing it with the learned potential PET-OMat"}, "values": {"filled_shells": {"Cd 4d": {"electrons_per_atom": 10.0, "centre_eV": -7.54, "lower_mark_eV": -7.9, "upper_mark_eV": -5.2}, "U 6d": {"electrons_per_atom": 1.1, "centre_eV": -5.46, "lower_mark_eV": -6.5, "upper_mark_eV": -4.6}, "U 5f": {"electrons_per_atom": 2.6, "centre_eV": -1.01, "lower_mark_eV": -4.9, "upper_mark_eV": 0.0}, "F 2p": {"electrons_per_atom": 5.6, "centre_eV": -4.46, "lower_mark_eV": -5.9, "upper_mark_eV": -3.4}}, "shares_within_0.3_eV_of_the_valence_band_top_percent": {"U 5f": 92, "F 2p": 7, "the rest": 1}, "shares_within_0.3_eV_of_the_conduction_band_bottom_percent": {"U 5f": 94, "F 2p": 4, "the rest": 1}, "shares_of_the_highest_filled_state_percent": {"U 5f": 90, "F 2p": 9, "the rest": 1}, "shares_of_the_lowest_empty_state_percent": {"U 5f": 95, "F 2p": 3, "the rest": 1}, "other_spins_edge_below_the_valence_band_top_eV": 3.07, "other_spins_edge_above_the_conduction_band_bottom_eV": 1.07, "top_and_bottom_have_opposite_spins": false}, "ground_state": {"method": "r²SCAN+U", "program": "dft", "energy_above_hull_meV_per_atom": 79, "magnetic_order": "ferromagnetic", "kind_of_order_is_decided_in_this_method": false}, "notes_on_the_results": {"notes": ["The remaining notes are on the crystal's structure and ground state.", "The magnetic order is undecided, since the lowest states are too close to rank with confidence.", "The electrons with a U may settle in several states, and this is the lowest that a search found in this cell."]}, "run_times": {"this_property": ["r²SCAN+U single point with density of states, 2 runs (11 atoms, 5×5×5 k-mesh, 12×12×12 k-mesh for the density of states, spin-polarised): 39 to 52 s each on 16 vCPUs (Intel Xeon).", "Of these, the runs added for the analysis of the shells (methods run: r²SCAN+U) used 10 vCPU-minutes.", "Of these, the runs added for the analysis of the band edges (methods run: r²SCAN+U) used 14 vCPU-minutes.", "A calculation may also rest on runs that weren't added for it."]}}